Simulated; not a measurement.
{"series": "infrared bands: on amorphous SiO₂ with 4.1 OH per nm²: first a precursor of Mo binds at O–H and loses Cl as HCl; and in this step the grafted group loses Cl as HCl to another O–H", "what_changes": "the rest of the precursor", "about": "These values are gathered from the members' own records, and the series may have further members that aren't given here. A pair of members is compared in the methods that have both. The methods disagree on it if two put it in opposite orders, each by more than any stated margin, and it's otherwise too close to tell if one is within that margin. Signs are counted likewise. A percentage is null where the mean size is within the margin. Agreement between methods doesn't show that they're right.", "quantities": [{"quantity": "the harmonic wavenumber of the highest heavy-atom stretch of Hal on M, after the step, in cm⁻¹", "methods_and_checks": ["Plane-wave PAW DFT on slabs in VASP 6.6.1, with each method's force constants at its own minimum, for the atoms around the named group alone. In the quantity's name, M stands for an added group's central atom, A for one of the face's own atoms other than C, N, O or a chalcogen, and Hal for a halogen. A mean is over r²SCAN+rVV10's modes of that motion, by our code's assignment, whatever their phase or intensity, so neither it nor a highest mode need be where a member's band peaks. The other methods' modes are matched to those. Anharmonicity, which these values lack, lowers a stretch of H by about 4%, or more if it's hydrogen-bonded. Against 27 measured bands of groups on oxides and nitrides, mostly as powders or films, r²SCAN+rVV10's wavenumbers (with anharmonicity for stretches of H, and otherwise harmonic) are a median 1.5% off, or 27 cm⁻¹, with 11 too high. 25 are within 6%, and the worst is 9% off. Of 24 differences of 20 cm⁻¹ or more between like bands, 19 have the right sign, and their median error is 60%. 2 more measured bands couldn't be matched with a calculated one. 1 hadn't finished, and couldn't turn the verdict. That missed our marks, which were a median of 2.5%, nine in ten within 6%, four signs in five, and differences to 50%."], "members": [{"member": "MoCl₅", "note": "Here it's the highest heavy-atom stretch of Cl on Mo.", "r²SCAN+rVV10": 420.0, "rev-vdW-DF2": 384.0, "PBEsol": 393.0}, {"member": "MoOCl₄", "note": "Here it's the highest heavy-atom stretch of Cl on Mo.", "r²SCAN+rVV10": 395.0, "rev-vdW-DF2": 384.0, "PBEsol": 396.0}], "agreement": {"margin": 10.0, "all methods": {"on_each_member's_sign": {"agree": 2, "disagree": 0}, "on_each_pair's_order": {"agree": 0, "disagree": 0, "too_close_to_tell": 1}}, "rev-vdW-DF2 against r²SCAN+rVV10": {"on_each_member's_sign": {"agree": 2, "disagree": 0}, "on_each_pair's_order": {"agree": 0, "disagree": 0, "too_close_to_tell": 1}, "mean_difference": -23.5, "mean_absolute_difference_as_percent_of_the_mean_size": 5.8, "mean_absolute_difference_in_changes_between_members_as_percent_of_their_mean_size": 100.0}, "PBEsol against r²SCAN+rVV10": {"on_each_member's_sign": {"agree": 2, "disagree": 0}, "on_each_pair's_order": {"agree": 0, "disagree": 0, "too_close_to_tell": 1}, "mean_difference": -13.0, "mean_absolute_difference_as_percent_of_the_mean_size": 3.4, "mean_absolute_difference_in_changes_between_members_as_percent_of_their_mean_size": 112.0}}}]}